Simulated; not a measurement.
{"formula": "MnAu2Zn5", "space_group": "I4/mmm", "property": "electric field gradients and quadrupole couplings", "method": {"name": "r²SCAN", "program": "dft", "known_error": "These runs use the DFT code's usual PAW data, as the ground state did."}, "notes": ["The gradients are for atoms at rest. Vzz is the tensor's principal value of largest size. A coupling is the size of eQVzz/h, for the isotope's tabulated quadrupole moment Q (Stone, IAEA, INDC(NDS)-0833, 2021). A site's number counts its element's sites in the structure's order.", "Spin–orbit coupling is left out, which can move the gradients at and beside Au. In our tests it moved some heavy elements' by next to nothing, and Bi's in Bi₂Se₃ by over half.", "The gradients are those of the magnetic state, whose order, uneven filling of the orbitals or slight distortion can give a site a gradient or an asymmetry that the structure's symmetry forbids. Where it makes a site's atoms differ, the largest is given. An NQR line leaves out the hyperfine field of that order, which would split it.", "The remaining notes are on the crystal's structure and ground state.", "r²SCAN can give a metal moments that are too large, or that the real one lacks, and can choose the wrong order."], "caution": "Some of these results are doubtful; see the notes after them.", "structure": {"cell": {"a": 3.97, "c": 15.142}, "sites": [["Mn", "2a", 0, 0, 0], ["Au", "4e", 0, 0, 0.234], ["Zn", "2b", 0, 0, 0.5], ["Zn", "8g", 0, 0.5, 0.1187]], "relaxed_in": "r²SCAN", "starting_structure": "a calculated one from the Alexandria database"}, "values": {"sites": {"Mn": {"Vzz_1e21_V_per_m2": 0.82, "asymmetry": 0.0, "isotope": "55Mn", "quadrupole_coupling_size_MHz": 6.56, "highest_NQR_line_MHz": 1.97}, "Au": {"Vzz_1e21_V_per_m2": 6.48, "asymmetry": 0.0, "Vzz_axis": "along c", "isotope": "197Au", "quadrupole_coupling_size_MHz": 85.6, "highest_NQR_line_MHz": 42.8}, "Zn1": {"Vzz_1e21_V_per_m2": 3.31, "asymmetry": 0.0, "isotope": "67Zn", "quadrupole_coupling_size_MHz": 9.75, "highest_NQR_line_MHz": 2.93}, "Zn2": {"Vzz_1e21_V_per_m2": 2.91, "asymmetry": 0.42, "isotope": "67Zn", "quadrupole_coupling_size_MHz": 8.59, "highest_NQR_line_MHz": 2.5}}}, "ground_state": {"method": "r²SCAN", "program": "dft", "energy_above_hull_meV_per_atom": 66, "magnetic_order": "antiferromagnetic"}, "notes_on_the_results": {"notes": ["By Löwdin's projections in the DFT code, Au's d orbitals hold 9.77 electrons, and dxy + dx²−y² − (dxz + dyz)/2 − dz² is −0.01, with z along the axis of Vzz. These counts move charge from anions to cations, so they compare only between sites with like neighbours, and to about 0.03 electron. A positive imbalance makes Vzz more positive, but uneven p orbitals, which aren't counted, often outweigh it.", "The gradient at Au is less sure than the known error says. Those of linear gold(I) were 11 to 38% too small, and those of square-planar gold(III) up to 1.9 mm/s off, most of all where the measured one is near zero.", "At Mn, Zn1 and Zn2, a coarser mesh of k-points may change the gradient by up to a quarter, or by 0.04 × 10²¹ V/m² where it is small."]}, "run_times": {"this_property": ["r²SCAN single point with electric field gradients (16 atoms, 768 k-points, spin-polarised): 31 s on 16 vCPUs (AMD EPYC).", "r²SCAN single point with electric field gradients on a coarser k-mesh as a check (16 atoms, 392 k-points, spin-polarised): 92 s on 4 vCPUs (Intel Xeon).", "r²SCAN single point (16 atoms, 392 k-points, spin-polarised): 27 s on 16 vCPUs (AMD EPYC).", "Together these used 22 vCPU-minutes."]}}